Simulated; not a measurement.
{"formula": "AgTiO(PO4)", "space_group": "C2/c", "property": "refractive index and optical absorption", "method": {"name": "r²SCAN by independent particles, moved to HSE06's gap, without excitons, local fields, phonons or spin–orbit coupling", "program": "dft", "known_error": "In our tests on 54 crystals with direct gaps over 1.2 eV, it missed the refractive index measured below the gap by 3% on average, while Abbe numbers were about a quarter too high, and absorption near the edge was often only half the measured."}, "notes": ["The onsets share the error of HSE06's gap. In our tests on 25 oxides of early transition metals to which it gave 2 to 4 eV, HSE06 missed the measured gap, mostly an edge of absorption, by 0.4 eV on average, and was usually too wide.", "Coordinates of k are in the reciprocal axes of the conventional cell.", "The remaining notes are on the crystal's structure and ground state.", "r²SCAN puts Cu's and Ag's filled d levels too high, so such a compound's gap is typically 0.8 to 1.5 eV too narrow, and can close."], "caution": "Some of these results are doubtful; see the notes after them.", "structure": {"cell": {"a": 6.736, "b": 8.623, "c": 7.138, "beta": 115.73}, "sites": [["Ag", "4e", 0, 0.3269, 0.25], ["Ti", "4a", 0, 0, 0], ["P", "4e", 0, 0.6813, 0.25], ["O", "4e", 0, 0.0626, 0.25], ["O", "8f", 0.0853, 0.2158, 0.6233], ["O", "8f", 0.1859, 0.4256, 0.8972]], "relaxed_in": "r²SCAN", "starting_structure": "a calculated one from the Alexandria database"}, "values": {"refractive_index_at_long_wavelengths": 2.06, "electronic_permittivity": 4.25, "refractive_index_at_589_nm": 2.15, "refractive_index_at_589_nm_by_polarisation": {"perpendicular to the bc plane": 2.01, "along b": 2.09, "along c": 2.35}, "birefringence_at_long_wavelengths": 0.28, "birefringence_at_589_nm": 0.348, "abbe_number": 13, "onset_of_direct_absorption_at_1_per_μm_eV": 3.16, "onset_above_band_gap_eV": 0.09, "onset_of_direct_absorption_at_10_per_μm_eV": 3.34, "direct_absorption_at_589_nm_per_μm": 0, "efficiency_of_an_ideal_solar_cell_0.5_μm_thick_by_direct_absorption_percent": 3.0}, "ground_state": {"method": "r²SCAN", "program": "dft", "energy_above_hull_meV_per_atom": 27, "magnetic_order": "none"}, "notes_on_the_results": {"notes": ["Every transition is moved up by 1.24 eV, which makes the least direct gap 3.12 eV, as in HSE06. The band gap in HSE06 is 3.07 eV, and without phonons nothing is absorbed between the two.", "The transition across r²SCAN's least direct gap, at a point near k = (0.14, 0, 0.01), is forbidden or nearly so: its Kane energy 2|p|²/m is under 0.01 eV. No transition at that point up to 3.0 eV higher has a mean Kane energy of 1 eV.", "Some polarisation reaches 1 per μm at 3.14 eV, and at 3.29 eV all of them do, a spread of 0.15 eV. The first polarisation lies at 8° from c and the last along b, 90° apart.", "Up to 10 eV, the mean ε₂, smoothed by 0.1 eV, has peaks of 2.6 at 3.8 eV, 3.1 at 5.1 eV, 4.4 at 6.1 eV and 3.3 at 8.0 eV.", "Sunlight (AM1.5G) offers 1.5 mA/cm² above the band gap of 3.07 eV, of which a film 500 nm thick on a mirror, with no reflection at its front, absorbs 1.2 by direct transitions. With only the radiative loss of a perfect absorber with that gap, a film's efficiency would be 3.0%.", "Spin–orbit coupling, which is left out, narrows the band gap by 0.06 eV, and may move the onsets by as much.", "The remaining notes are on the crystal's structure and ground state.", "Another structure of this formula, one from the Materials Project in space group Pna2_1, lies 10 meV per atom below the crystal."]}, "run_times": {"this_property": ["HSE06 single point with band energies (16 atoms, 48 k-points, bands at 4 k-points): 18 s on 16 vCPUs (AMD EPYC).", "r²SCAN single point with independent-particle optics (16 atoms, 100 k-points, 120 bands, k·p interpolation between the k-points): 83 s on 4 vCPUs (AMD EPYC).", "r²SCAN single point with independent-particle optics (16 atoms, 100 k-points, 1 k-point for the optics, 33 empty bands): 21 s on 4 vCPUs (AMD EPYC).", "Together these used 12 vCPU-minutes."]}}